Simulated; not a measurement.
{"material": "amorphous SiO₂/largely crystalline HfO₂ with an oxide layer of 50% Ac and 50% Hg", "family": "dipole layers between amorphous silica and largely crystalline hafnia", "design": {"dopant": "Hg", "codopant": "Ac", "share": 50}, "added_cations_1e14_per_cm2": {"Ac": 3.63, "Hg": 3.63}, "method": "Learned potentials made this structure. NEP89 quenched the two films, and PET-MAD relaxed them, and then, with every mass set to 25 u, melted the middle of the stack at 5000 K, held it at 3200 K for 4.5 ps, cooled it to 1400 K in 9 ps and then to 100 K, and relaxed it. r²SCAN at 500 eV (PAW, Γ point, dipole correction) then relaxed it for up to 12 steps, towards 0.12 eV/Å. Atoms tagged 0 stayed where the potentials put them, and those tagged 2 moved as one body. The undoped stacks' and crystalline oxides' values were calculated beforehand in the DFT code, with the same PAW files. A threshold shift is the vacuum step of a blank, which is the same stack with a layer of HfO₂, less this stack's.", "check_against_measurements": "This method missed its check: for six elements, differences between mean shifts were 0.32 V off, where 0.25 was allowed and predicting no change gives 0.44. That supports a large change's direction, and not its size. The other quantities are unchecked. No measured shift was compared for Ac. No measured shift was compared for Hg.", "limits": "There is no silicon channel, gate metal or fixed charge, and the layer was put at the interface by hand. The potentials have no explicit long-range electrostatics. PET-MAD's energies favour large dipoles more than r²SCAN's do, so it probably exaggerates differences between layers. The slab's free faces can set its gap. The melt's height is fixed by an assumed volume for each oxide, which the added thickness mostly repeats.", "note": "This is one small glass. Its step scatters from glass to glass by 0.6 to 1.2 V, depending on the layer, so only the mean of many is a prediction. A state's shares are as the DFT code divides it among the atoms, and another division would give other shares.", "zero_of_the_shifts": "The blank only adds HfO₂ to HfO₂, which should shift nothing, yet its vacuum step lies 0.26 ± 0.05 V from that of the stack with no layer, for an unknown cause. So the zero of these shifts is unsure by about that much, and those from the blank were mostly more negative than the measured ones.", "r2SCAN": {"vacuum_step_hafnia_less_silica_eV": -0.71, "slab_gap_eV": 2.507, "highest_filled_state_shares": {"O": 0.66, "Si": 0.02, "Hf": 0.01, "Hg": 0.29, "Ac": 0.01}, "lowest_empty_state_shares": {"O": 0.45, "Si": 0.06, "Hf": 0.0, "Hg": 0.47, "Ac": 0.01}, "threshold_shift_V": -1.214, "largest_force_left_eV_per_angstrom": 0.978, "dopants": {"Ac": {"effective_coordination_number": 5.52, "oxygen_bond_angstrom": 2.546, "share_of_its_oxygens_on_Si": 0.65, "share_of_its_oxygens_on_Hf": 0.45}, "Hg": {"effective_coordination_number": 2.0, "oxygen_bond_angstrom": 2.145, "share_of_its_oxygens_on_Si": 0.78, "share_of_its_oxygens_on_Hf": 0.11}}, "Si_O_Si_bridges": 38, "oxygens_on_one_Si": 20, "O_O_bonds": 1}, "structure_from_the_learned_potentials": {"cell_angstrom": [10.5, 10.5, 29.0], "elements": "O O O O O Si O Si O O O O Si O Si O Si O Si O O O O Si O Si Si Si O Si O O O Si O Si Si O Si Si O O Si O O Si O Si O O O O O O O Si Si O O O O Si O O O O O O Si O O Si O O O O Hf O Hf Hf Hf Hf O O O O O O O Hf O O O O O O Hf O Hf Hf O O O O O O Hf O O O O Hf O Hf O O O Hf O Hf O O O O Hf O O O O O Hf Hf Hf O O Hf Hf O O Hf O Hf Hf Hf O O O Hg O Ac O Ac O O O Ac O O Ac Hg Hg Hg", "tags": "111010001010100110011111111010010001111111010010001100111010000001000010112111222221212221211121221211112122112121212222221122122212111112112112111111111111111111", "positions_angstrom": [[4.228, 4.449, 9.781], [2.74, 7.742, 9.828], [3.433, 9.14, 12.156], [7.817, 4.798, 7.92], [7.155, 6.09, 18.019], [1.522, 1.25, 6.169], [5.402, 3.393, 7.663], [4.64, 0.647, 6.3], [10.236, 0.779, 11.983], [2.52, 8.545, 5.349], [6.005, 8.526, 12.914], [1.077, 5.396, 6.65], [4.273, 0.603, 9.285], [9.558, 6.74, 7.881], [8.636, 4.002, 6.764], [9.581, 0.862, 9.13], [2.54, 7.896, 11.482], [3.071, 0.876, 6.055], [10.462, 2.067, 8.522], [5.127, 0.545, 12.779], [0.346, 9.2, 17.278], [7.835, 6.868, 9.8], [6.958, 0.248, 15.004], [10.142, 3.883, 10.845], [3.141, 3.113, 12.014], [1.107, 9.993, 15.979], [5.998, 1.045, 11.523], [1.106, 8.886, 6.066], [7.605, 0.754, 11.581], [4.436, 5.568, 5.668], [0.708, 10.421, 5.606], [0.533, 2.963, 9.818], [4.964, 9.688, 5.667], [10.241, 6.297, 6.462], [1.336, 2.779, 5.564], [7.553, 1.763, 15.066], [4.7, 9.48, 13.117], [1.292, 8.724, 14.957], [0.061, 4.845, 13.762], [9.465, 8.221, 17.28], [0.472, 4.262, 12.208], [9.606, 5.096, 9.95], [2.011, 4.146, 6.196], [0.271, 0.718, 15.431], [1.316, 8.785, 7.693], [4.153, 4.334, 8.148], [6.527, 0.025, 17.933], [5.995, 3.208, 6.139], [0.04, 7.7, 5.684], [4.352, 5.691, 7.289], [5.661, 2.64, 11.258], [2.571, 10.384, 16.473], [7.597, 3.036, 6.033], [9.241, 5.176, 5.794], [2.938, 10.215, 9.237], [4.163, 3.126, 10.761], [8.845, 1.638, 12.224], [9.753, 3.099, 7.505], [0.986, 8.406, 11.467], [5.626, 4.54, 5.274], [3.855, 8.33, 7.588], [4.02, 8.399, 5.958], [4.667, 7.1, 5.222], [5.421, 1.825, 5.535], [1.115, 1.322, 7.714], [3.63, 1.997, 9.738], [2.792, 3.655, 7.549], [5.012, 0.698, 7.884], [2.661, 8.774, 8.61], [3.067, 4.83, 5.154], [8.59, 8.598, 15.984], [8.626, 5.834, 8.85], [5.884, 0.803, 20.254], [1.991, 2.7, 16.873], [2.011, 2.187, 23.845], [1.977, 5.937, 20.323], [5.441, 7.171, 18.24], [4.153, 3.004, 18.987], [7.261, 8.584, 23.418], [2.009, 5.998, 22.322], [0.261, 8.585, 23.42], [0.261, 3.334, 23.42], [7.261, 7.111, 22.03], [8.939, 0.369, 20.222], [0.26, 9.836, 21.836], [10.021, 6.719, 17.131], [0.261, 1.863, 22.03], [5.512, 7.439, 23.844], [0.261, 4.586, 21.837], [7.284, 4.925, 19.659], [9.009, 9.878, 23.791], [5.427, 5.724, 20.098], [9.868, 3.865, 17.975], [1.608, 8.574, 19.588], [9.01, 2.187, 23.844], [4.891, 1.624, 16.593], [3.761, 8.584, 23.421], [7.26, 1.862, 22.03], [6.85, 8.662, 14.981], [5.51, 5.998, 22.322], [3.922, 0.389, 18.609], [4.156, 5.76, 17.785], [6.94, 6.664, 14.648], [8.897, 8.743, 18.741], [2.01, 7.438, 23.846], [3.112, 6.545, 12.105], [5.51, 0.749, 22.319], [9.01, 7.437, 23.845], [5.876, 8.354, 16.651], [0.446, 1.116, 18.283], [3.758, 4.584, 21.839], [0.022, 2.412, 16.596], [7.26, 9.835, 21.834], [2.394, 1.854, 18.589], [3.759, 9.834, 21.837], [5.574, 8.514, 19.778], [2.008, 9.879, 23.794], [2.01, 0.749, 22.32], [0.261, 7.112, 22.031], [9.011, 0.749, 22.319], [5.51, 2.188, 23.845], [5.51, 4.63, 23.796], [9.075, 5.461, 13.564], [7.052, 3.275, 18.707], [7.26, 3.334, 23.42], [3.761, 1.862, 22.031], [1.772, 3.293, 19.854], [3.76, 7.11, 22.034], [7.258, 4.585, 21.837], [2.007, 4.629, 23.797], [5.722, 1.828, 18.482], [9.011, 5.998, 22.321], [7.216, 9.827, 19.668], [8.471, 2.116, 16.355], [1.761, 5.136, 18.105], [3.396, 9.321, 19.766], [3.413, 4.819, 19.46], [9.01, 4.627, 23.793], [3.727, 8.41, 17.899], [4.545, 10.072, 16.707], [5.511, 9.88, 23.793], [0.378, 4.719, 19.495], [0.196, 10.027, 19.506], [3.761, 3.333, 23.421], [5.461, 0.148, 10.276], [6.669, 3.144, 14.924], [9.081, 5.626, 20.187], [1.562, 1.785, 12.052], [8.861, 3.04, 11.389], [8.159, 4.891, 16.023], [1.146, 5.915, 14.286], [7.235, 6.431, 12.306], [4.52, 9.401, 14.727], [2.0, 0.466, 20.224], [8.708, 8.285, 12.36], [1.975, 6.747, 16.57], [8.565, 1.874, 13.75], [10.407, 3.749, 14.966], [9.546, 9.265, 10.337], [10.277, 8.358, 13.659], [4.291, 3.336, 15.331], [3.425, 5.16, 13.678]]}, "structure_after_r2SCAN": {"cell_angstrom": [10.5, 10.5, 29.0], "elements": "O O O O O Si O Si O O O O Si O Si O Si O Si O O O O Si O Si Si Si O Si O O O Si O Si Si O Si Si O O Si O O Si O Si O O O O O O O Si Si O O O O Si O O O O O O Si O O Si O O O O Hf O Hf Hf Hf Hf O O O O O O O Hf O O O O O O Hf O Hf Hf O O O O O O Hf O O O O Hf O Hf O O O Hf O Hf O O O O Hf O O O O O Hf Hf Hf O O Hf Hf O O Hf O Hf Hf Hf O O O Hg O Ac O Ac O O O Ac O O Ac Hg Hg Hg", "tags": "111010001010100110011111111010010001111111010010001100111010000001000010112111222221212221211121221211112122112121212222221122122212111112112112111111111111111111", "positions_angstrom": [[4.157, 4.478, 9.775], [2.646, 7.766, 9.83], [3.092, 9.314, 12.053], [7.817, 4.798, 7.92], [6.723, 6.24, 17.81], [1.522, 1.25, 6.169], [5.402, 3.393, 7.663], [4.64, 0.647, 6.3], [10.068, 0.797, 12.053], [2.52, 8.545, 5.349], [5.616, 8.686, 12.834], [1.077, 5.396, 6.65], [4.208, 0.629, 9.249], [9.558, 6.74, 7.881], [8.636, 4.002, 6.764], [9.543, 0.895, 9.114], [2.311, 7.959, 11.438], [3.071, 0.876, 6.055], [10.462, 2.067, 8.522], [4.844, 0.709, 12.703], [-0.14, 9.43, 17.139], [7.791, 6.922, 9.708], [6.649, 0.318, 14.807], [10.043, 3.868, 10.815], [2.979, 3.133, 11.929], [0.746, 10.24, 15.923], [5.851, 1.089, 11.492], [1.106, 8.886, 6.066], [7.442, 0.758, 11.564], [4.436, 5.568, 5.668], [0.708, 10.421, 5.606], [0.505, 2.98, 9.823], [4.964, 9.688, 5.667], [10.241, 6.297, 6.462], [1.336, 2.779, 5.564], [7.176, 1.838, 14.878], [4.338, 9.669, 13.016], [1.05, 8.984, 14.926], [-0.283, 4.959, 13.667], [9.08, 8.312, 17.152], [0.275, 4.258, 12.232], [9.568, 5.128, 9.964], [2.011, 4.146, 6.196], [-0.073, 0.958, 15.32], [1.316, 8.785, 7.693], [4.153, 4.334, 8.148], [6.096, 0.098, 17.686], [5.995, 3.208, 6.139], [0.04, 7.7, 5.684], [4.352, 5.691, 7.289], [5.553, 2.681, 11.192], [2.108, 10.814, 16.581], [7.597, 3.036, 6.033], [9.241, 5.176, 5.794], [2.888, 10.238, 9.188], [4.041, 3.139, 10.72], [8.675, 1.666, 12.177], [9.753, 3.099, 7.505], [0.735, 8.324, 11.426], [5.626, 4.54, 5.274], [3.855, 8.33, 7.588], [4.02, 8.399, 5.958], [4.667, 7.1, 5.222], [5.421, 1.825, 5.535], [1.115, 1.322, 7.714], [3.559, 2.026, 9.666], [2.792, 3.655, 7.549], [5.012, 0.698, 7.884], [2.661, 8.774, 8.61], [3.067, 4.83, 5.154], [8.238, 8.557, 15.812], [8.626, 5.834, 8.85], [5.518, 0.948, 19.998], [1.594, 3.4, 16.945], [1.573, 2.318, 23.566], [1.518, 5.994, 19.868], [5.007, 7.271, 18.024], [3.759, 3.072, 18.73], [6.822, 8.716, 23.139], [1.571, 6.129, 22.044], [-0.178, 8.717, 23.142], [-0.178, 3.465, 23.141], [6.822, 7.242, 21.751], [8.497, 0.511, 19.939], [-0.179, 9.967, 21.557], [9.716, 6.836, 17.107], [-0.177, 1.994, 21.752], [5.073, 7.57, 23.565], [-0.177, 4.717, 21.559], [6.892, 5.052, 19.417], [8.57, 10.01, 23.513], [4.996, 5.802, 19.852], [9.348, 3.988, 17.853], [1.145, 8.68, 19.385], [8.571, 2.318, 23.565], [4.478, 1.719, 16.416], [3.323, 8.715, 23.143], [6.821, 1.993, 21.751], [6.524, 8.742, 14.793], [5.071, 6.129, 22.043], [3.59, 0.474, 18.52], [3.64, 5.912, 17.647], [6.537, 6.76, 14.444], [8.429, 8.806, 18.572], [1.572, 7.569, 23.568], [2.99, 6.672, 12.098], [5.071, 0.88, 22.041], [8.572, 7.568, 23.567], [5.451, 8.45, 16.424], [0.047, 1.353, 18.11], [3.32, 4.715, 21.56], [-0.568, 2.572, 16.496], [6.821, 9.966, 21.556], [2.044, 1.86, 18.49], [3.32, 9.965, 21.558], [5.116, 8.609, 19.547], [1.569, 10.01, 23.516], [1.571, 0.88, 22.042], [-0.178, 7.243, 21.752], [8.572, 0.881, 22.04], [5.072, 2.32, 23.566], [5.071, 4.761, 23.518], [8.722, 5.512, 13.373], [6.652, 3.402, 18.502], [6.822, 3.465, 23.142], [3.322, 1.993, 21.753], [1.406, 3.325, 19.761], [3.322, 7.242, 21.755], [6.82, 4.716, 21.558], [1.569, 4.76, 23.518], [5.377, 1.94, 18.248], [8.572, 6.13, 22.043], [6.788, 9.917, 19.433], [8.012, 2.114, 16.253], [1.457, 4.67, 17.653], [2.958, 9.372, 19.557], [3.078, 4.831, 19.304], [8.571, 4.759, 23.515], [3.268, 8.537, 17.65], [4.151, 10.188, 16.556], [5.072, 10.011, 23.515], [-0.041, 4.722, 19.345], [-0.266, 10.164, 19.276], [3.322, 3.465, 23.143], [5.346, 0.136, 10.276], [6.246, 3.172, 14.823], [8.687, 5.718, 19.945], [1.398, 1.807, 12.041], [8.743, 3.0, 11.25], [7.711, 5.12, 15.768], [0.752, 6.082, 14.182], [6.92, 6.581, 12.066], [4.031, 9.648, 14.602], [1.569, 0.54, 19.969], [8.391, 8.437, 12.395], [1.577, 6.9, 16.463], [8.266, 2.05, 13.654], [10.004, 3.919, 14.924], [9.324, 9.283, 10.254], [10.044, 8.573, 13.591], [3.919, 3.387, 15.105], [3.032, 5.286, 13.616]]}, "run_times": ["melt and quench of 2 cells with the learned potential PET-MAD, 64 runs (162 atoms): 2,187 to 12,971 s each on 4 vCPUs (AMD EPYC, Intel Xeon).", "r²SCAN relaxation, 117 runs (162 atoms): 395 to 4,771 s each on 16 vCPUs (AMD EPYC, Intel Xeon).", "HSE06 single point (162 atoms): 1,364 s on 16 vCPUs (AMD EPYC)."]}